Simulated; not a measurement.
{"formula": "ZrSn2F8", "space_group": "C2/m", "property": "phonon spectrum", "method": {"name": "harmonic phonons by finite displacements in r²SCAN+rVV10", "program": "Our DFT code for the forces and phonopy 4.13 for the interpolation, with our own scripts for the force constants and sums", "known_error": "In our tests of r²SCAN, 11 of 136 crystals with a measured structure had an imaginary mode, and in 7 crystals whose lowest mode was at 20i to 73i cm⁻¹, VASP's lay within 9 cm⁻¹ of it."}, "notes": ["The force constants are from frozen waves at 6 distinct wavevectors, on a superlattice that is at least 10 Å across.", "The LO–TO splitting is from Born charges and ε∞ found by perturbation theory in our DFT code with r²SCAN.", "The optical frequencies at Γ are without the shift of the longitudinal modes.", "The zone's boundary is listed only where a wave doubles the cell.", "The dispersion's lines are in the reciprocal axes of the conventional cell, and run from Γ up to the wave that doubles the primitive cell. A point with * is interpolated, which is least sure for the lowest branches, and can make a real mode imaginary. At ζ = 0 the longitudinal modes have their shift for that direction.", "A negative frequency is an imaginary one.", "Wavevectors q are in the reciprocal axes of the conventional cell.", "The values leave out spin–orbit coupling.", "The remaining notes are on the crystal's structure and ground state.", "The gap of a halide in r²SCAN+rVV10 is typically 25 to 35% too narrow, by our tests."], "caution": "Some of these results are doubtful; see the notes after them.", "structure": {"cell": {"a": 9.397, "b": 7.464, "c": 5.443, "beta": 105.57}, "sites": [["Zr", "2a", 0, 0, 0], ["Sn", "4i", 0.3627, 0, 0.6983], ["F", "4i", 0.1258, 0, 0.7521], ["F", "4i", 0.392, 0, 0.0919], ["F", "8j", 0.1265, 0.1933, 0.2102]], "relaxed_in": "r²SCAN+rVV10", "starting_structure": "a calculated one from the Alexandria database"}, "values": {"has_imaginary_modes": true, "most_imaginary_frequency_cm-1": -19, "most_imaginary_at": "q = (0, 0, 1/2)", "highest_frequency_cm-1": 593, "optical_frequencies_at_gamma_cm-1": [25, 82, 85, 90, 94, 103, 115, 117, 127, 134, 140, 164, 166, 173, 194, 216, 223, 231, 231, 238, 286, 301, 368, 403, 413, 434, 440, 444, 474, 586], "highest_longitudinal_frequency_at_gamma_cm-1": 591, "frequencies_at_zone_boundary_cm-1": {"q = (0, 0, 1/2)": [-19, 21, 39, 44, 70, 80, 84, 86, 105, 110, 129, 135, 136, 139, 156, 168, 173, 211, 218, 225, 228, 233, 249, 277, 297, 384, 419, 420, 428, 439, 446, 582, 585], "q = (1, 0, 1/2)": [21, 26, 35, 53, 70, 76, 87, 94, 95, 95, 113, 125, 136, 137, 166, 172, 173, 206, 217, 224, 238, 240, 249, 282, 297, 404, 413, 417, 439, 458, 473, 501, 582], "q = (1/2, 1/2, 0)": [21, 44, 49, 58, 74, 79, 87, 98, 99, 103, 113, 130, 149, 159, 177, 186, 190, 203, 205, 219, 223, 245, 254, 296, 298, 370, 402, 426, 431, 446, 479, 555, 582], "q = (1, 0, 0)": [23, 39, 45, 55, 65, 72, 74, 88, 91, 110, 115, 122, 130, 143, 164, 172, 183, 201, 208, 221, 240, 242, 262, 289, 302, 369, 402, 418, 434, 442, 477, 524, 586], "q = (1/2, 1/2, 1/2)": [25, 43, 46, 56, 71, 82, 87, 90, 100, 114, 119, 125, 150, 154, 175, 179, 187, 193, 202, 219, 224, 245, 255, 280, 299, 386, 411, 433, 439, 452, 503, 505, 582]}, "dispersion_cm-1": {"(ζ, 0, 0)": {"ζ = 0": [0, 0, 0, 25, 82, 85, 90, 100, 103, 115, 119, 127, 134, 164, 166, 172, 173, 210, 223, 231, 231, 238, 260, 295, 301, 375, 403, 413, 434, 440, 473, 555, 586], "ζ = 1/2*": [15, 28, 47, 48, 68, 69, 84, 93, 97, 115, 123, 123, 136, 145, 166, 175, 182, 210, 215, 220, 239, 245, 261, 294, 296, 370, 403, 404, 440, 442, 473, 535, 593], "ζ = 1": [23, 39, 45, 55, 65, 72, 74, 88, 91, 110, 115, 122, 130, 143, 164, 172, 183, 201, 208, 221, 240, 242, 262, 289, 302, 369, 402, 418, 434, 442, 477, 524, 586]}, "(0, ζ, 0)": {"ζ = 0": [0, 0, 0, 25, 82, 86, 90, 94, 111, 115, 117, 134, 140, 164, 166, 173, 194, 216, 223, 229, 231, 238, 243, 286, 301, 368, 403, 413, 440, 444, 474, 582, 586], "ζ = 5/12*": [-17, 33, 56, 66, 68, 84, 85, 97, 108, 109, 121, 129, 148, 154, 159, 191, 200, 202, 206, 220, 221, 238, 254, 290, 301, 371, 403, 425, 432, 447, 490, 558, 585], "ζ = 1/2*": [-16, 35, 59, 63, 73, 82, 85, 98, 106, 106, 122, 126, 145, 153, 163, 194, 197, 199, 204, 220, 221, 240, 255, 290, 301, 371, 402, 423, 433, 446, 497, 546, 586], "ζ = 1": [23, 39, 45, 55, 65, 72, 74, 88, 91, 110, 115, 122, 130, 143, 164, 172, 183, 201, 208, 221, 240, 242, 262, 289, 302, 369, 402, 418, 434, 442, 477, 524, 586]}, "(0, 0, ζ)": {"ζ = 0": [0, 0, 0, 25, 82, 85, 90, 97, 103, 115, 127, 127, 134, 140, 164, 166, 173, 207, 219, 223, 231, 231, 238, 288, 301, 380, 403, 413, 434, 440, 445, 586, 586], "ζ = 1/4*": [-6, 19, 23, 32, 75, 85, 87, 90, 103, 112, 128, 132, 136, 138, 161, 168, 170, 211, 217, 226, 229, 232, 245, 282, 298, 382, 411, 415, 432, 440, 446, 582, 587], "ζ = 1/2": [-19, 21, 39, 44, 70, 80, 84, 86, 105, 110, 129, 135, 136, 139, 156, 168, 173, 211, 218, 225, 228, 233, 249, 277, 297, 384, 419, 420, 428, 439, 446, 582, 585]}}, "density_of_states": {"bin_width_cm-1": 40, "percent_of_modes": [6, 12, 14, 11, 10, 11, 6, 6, 0, 3, 9, 5, 2, 2, 4], "percent_imaginary": 0.4}, "mean_frequency_cm-1": null, "zero_point_energy_meV_per_atom": null, "vibrational_entropy_J_per_K_mol_atoms": null, "isochoric_heat_capacity_J_per_K_mol_atoms": null}, "ground_state": {"method": "r²SCAN+rVV10", "program": "our DFT code", "energy_above_hull_meV_per_atom": 50, "magnetic_order": "none"}, "notes_on_the_results": {"notes": ["There are imaginary modes at 1 of the 6 wavevectors that were calculated. The lowest calculated mode is 19i cm⁻¹ at q = (0, 0, 1/2). It has 100% of its kinetic energy on F. F moves furthest. So the crystal would probably distort at 0 K, unless zero-point motion prevents it. Heat can make such a structure stable, which harmonic phonons can't show.", "The sums over the modes don't count as values, since they need every mode to be real. With every imaginary mode, which is 0.4% of all, taken as a real one of the same size, the sums over the zone give a mean frequency of 224 cm⁻¹, a zero-point energy of 41.6 meV per atom, and at 298 K an entropy of 32.0 and a heat capacity of 22.0 J/(K·mol of atoms). The lowest gap in the spectrum runs from 266 to 277 cm⁻¹."]}, "run_times": {"this_property": ["Our DFT code, r²SCAN+rVV10 single point, 23 runs (11 atoms, 64 k-points): 11 to 18 s each on 4 vCPUs (AMD EPYC), summing to 5.8 min.", "Our DFT code, r²SCAN+rVV10 single point, 69 runs (22 atoms, 32 k-points): 7 to 13 s each on 16 vCPUs (AMD EPYC), summing to 11 min.", "Our DFT code, r²SCAN DFPT permittivity and Born charges with their ground state (11 atoms, 48 k-points, further k-points of its own for the field's response): 17 s on 16 vCPUs (AMD EPYC).", "phonopy, phonon spectrum and thermal properties from given force constants (11 atoms): 6 s on 4 vCPUs (Intel Xeon).", "phonopy, phonon density of states from given force constants (11 atoms): 4 s on 4 vCPUs (Intel Xeon).", "phonopy, phonon dispersion from given force constants (11 atoms): 2 s on 4 vCPUs (Intel Xeon).", "Together these used 3.5 vCPU-hours."]}}